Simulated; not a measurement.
{"formula": "CaAl2SiO6", "space_group": "P1", "property": "band gap", "method": {"name": "HSE06, without phonons or spin–orbit coupling, but for the values that name the coupling", "program": "dft"}, "notes": ["Coordinates of k are in the reciprocal axes of the conventional cell."], "values": {"band_gap_eV": 6.62, "gap_type": "direct", "valence_top_at": "Γ", "conduction_bottom_at": "Γ", "least_direct_gap_eV": 6.62, "band_gap_with_spin_orbit_eV": 6.62}, "structure": {"cell": {"a": 5.28, "b": 8.648, "c": 9.615, "alpha": 90.12, "beta": 106.12, "gamma": 90.59}, "sites": [["Ca", "1a", 0, 0, 0], ["Ca", "1a", -0.0019, 0.4961, 0.502], ["Ca", "1a", 0.5036, 0.8744, 0.498], ["Ca", "1a", 0.5082, 0.3776, 0], ["Al", "1a", 0.0011, 0.5956, -0.0012], ["Al", "1a", 0.0095, 0.0969, 0.498], ["Al", "1a", 0.041, 0.283, 0.2143], ["Al", "1a", 0.4616, 0.5856, 0.2845], ["Al", "1a", 0.4666, 0.0895, 0.7876], ["Al", "1a", 0.4903, 0.2794, 0.5042], ["Al", "1a", 0.5071, 0.7755, 0.0013], ["Al", "1a", 0.5371, 0.5922, 0.715], ["Si", "1a", 0.0355, 0.7859, 0.7089], ["Si", "1a", 0.5391, 0.0876, 0.21], ["Si", "1a", 0.9672, 0.2841, 0.7891], ["Si", "1a", 0.971, 0.7808, 0.2922], ["O", "1a", 0.0557, 0.4548, 0.8552], ["O", "1a", 0.0646, 0.9478, 0.3648], ["O", "1a", 0.1214, 0.7735, 0.8871], ["O", "1a", 0.1233, 0.2648, 0.4017], ["O", "1a", 0.2243, 0.1756, 0.854], ["O", "1a", 0.2254, 0.6701, 0.3566], ["O", "1a", 0.2647, 0.7154, 0.6457], ["O", "1a", 0.2838, 0.1984, 0.1478], ["O", "1a", 0.3669, 0.6097, 0.0953], ["O", "1a", 0.3772, 0.1011, 0.5985], ["O", "1a", 0.4286, 0.4182, 0.6336], ["O", "1a", 0.4418, 0.92, 0.1388], ["O", "1a", 0.5637, 0.4134, 0.3713], ["O", "1a", 0.5724, 0.9203, 0.8775], ["O", "1a", 0.6362, 0.0971, 0.3885], ["O", "1a", 0.6384, 0.6099, 0.9031], ["O", "1a", 0.7394, 0.7088, 0.3542], ["O", "1a", 0.7425, 0.2138, 0.8576], ["O", "1a", 0.7648, 0.1595, 0.1429], ["O", "1a", 0.7766, 0.6756, 0.6431], ["O", "1a", 0.871, 0.265, 0.6114], ["O", "1a", 0.8844, 0.7734, 0.1146], ["O", "1a", 0.9425, 0.4549, 0.1281], ["O", "1a", 0.9484, 0.9533, 0.6366]], "relaxed_in": "r²SCAN", "starting_structure": "a calculated one from the Open Quantum Materials Database"}, "ground_state": {"method": "r²SCAN", "program": "dft", "energy_above_hull_meV_per_atom": 21, "band_gap_eV": 5.59, "magnetic_order": "none"}, "notes_on_the_results": {"notes": ["The valence bands are as high at the zone-boundary point k = (0, 0.5, 0), to within 0.01 eV.", "Spin–orbit coupling doesn't change the gap in r²SCAN on this structure, and so is taken not to change HSE06's."], "on_the_method": {"known_error": "In our tests on 19 crystals other than halides to which it gave over 6 eV, HSE06 missed the measured gap, mostly an edge of absorption, by 0.65 eV on average, and was usually too narrow."}}, "run_times": {"this_property": ["HSE06 single point with band energies (40 atoms, 16 k-points, bands at 4 k-points): 50 s on 16 vCPUs (AMD EPYC).", "r²SCAN+SOC single point with band energies (40 atoms, 24 k-points, with a search for the band edges over many further k-points): 2.7 min on 16 vCPUs (AMD EPYC).", "Together these used 56 vCPU-minutes.", "Of these, the runs added for a study of the band edges with spin–orbit coupling (methods run: r²SCAN+SOC) used 43 vCPU-minutes.", "A calculation may also rest on runs that weren't added for it."]}}